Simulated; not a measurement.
{"formula": "TbInO3", "space_group": "P6_3cm", "property": "relaxed structure and ground state", "method": {"name": "r²SCAN", "program": "VASP 6.6.1", "in_general": "The crystal is relaxed with density functional theory in VASP, a plane-wave PAW code, using r²SCAN, a meta-GGA functional, with spin. DFT starts from a learned potential's guess (PET-MAD or PET-OMat) where that lies near the starting structure, and from the starting structure too where the guess goes far. A few collinear magnetic orders are tried wherever a moment survives, and the relaxation keeps the starting symmetry unless such an order lowers it. All this is at 0 K, for perfectly ordered crystals, without zero-point energy, spin–orbit coupling, a Hubbard U or long-range dispersion forces. VASP gives the energies, forces and stresses, and our own optimiser moves the atoms and the cell, with the stress corrected for the finite cutoff.", "caveats": ["Holding 4f in the core leaves false steps in formation energy. Beyond La's own error against measurement, our sesquioxides in plain r²SCAN are bound too weakly by 0.4 eV for each Pr, 0.2 for Nd and 0.1 for Sm, Gd or Lu, and too strongly by 0.1 for Tb to Er and 0.25 for Tm.", "The steps are smaller in halides and alloys. The energy above competing phases mostly cancels these steps. A frozen 4f shell overstates the lanthanides' contraction. In our r²SCAN tests against measured cells, insulators' volumes were typically 2% too large with Pr or Nd and 1 to 2% too small with Dy to Tm, against 0.5% too large with Y, La or Lu.", "Tb's filled 4f level can really lie above the anions' bands, and narrow the gap greatly. Tb₂O₃'s measured optical gap is 3.8 eV (quoted by Gillen et al., arXiv:1208.0503), while in our test HSE06 gave 5.1 with that shell frozen.", "Our PAW files hold the 4f electrons of Tb in the core, as those of a trivalent ion, so its 4f moments and levels are left out unless a method treats that shell by name."]}, "notes": ["Tb is calculated as trivalent, with its 4f electrons held in the core, so their moment and levels are left out."], "structure": {"cell": {"a": 6.31, "c": 12.279}, "sites": [["Tb", "2a", 0, 0, 0], ["Tb", "4b", "1/3", "2/3", 0.0368], ["In", "6c", 0.3334, 0, 0.2708], ["O", "2a", 0, 0, 0.3023], ["O", "4b", "1/3", "2/3", 0.2429], ["O", "6c", 0.3055, 0, 0.1001], ["O", "6c", 0.3626, 0, 0.4399]], "relaxed_in": "r²SCAN", "starting_structure": "a measured one from the Crystallography Open Database", "before_relaxation": {"space_group": "P6_3cm", "cell": {"a": 6.309, "c": 12.307}, "sites": [["Tb", "2a", 0, 0, 0], ["Tb", "4b", "1/3", "2/3", 0.0321], ["In", "6c", 0.334, 0, 0.2688], ["O", "2a", 0, 0, 0.3], ["O", "4b", "1/3", "2/3", 0.246], ["O", "6c", 0.317, 0, 0.1001], ["O", "6c", 0.3654, 0, 0.4367]]}}, "values": {"volume_Å3_per_atom": 14.11, "density_g_per_cm3": 7.57, "band_gap_eV": 2.6, "least_direct_gap_eV": 2.79, "magnetic_order_without_4f_moments": "none"}, "measured": ["Measured at an unlisted temperature: a = 6.309 Å and c = 12.307 Å (Min et al., Crystals, 2023; COD 1568586). The relaxed volume is 0.2% smaller. In the measured cell, the relaxed fractional coordinates put every atom within 0.08 Å of its measured place."], "notes_on_the_results": {"notes": ["Relaxed TbInO₃: space group P6_3cm, 30 atoms in the primitive cell, 14.11 Å³ per atom, 7.57 g/cm³", "Neighbours: Tb1 and Tb2 have 7 O at 2.29 to 2.53 Å. In has 5 O at 2.08 to 2.14 Å [InO₅ trigonal bipyramid]. O1 and O2 have 3 In at 2.13 to 2.14 Å and 1 Tb at 2.43 to 2.53 Å. O3 and O4 have 1 In at 2.08 to 2.10 Å and 3 Tb at 2.29 to 2.40 Å. The shortest Tb–In distance is 3.51 Å, In–In 3.64 Å and Tb–Tb 3.64 Å.", "Formation energy: −2.869 eV per atom, from hcp Tb (space group P6_3/mmc; taken without spin, though weak 5d moments would lower it by about 20 meV per atom), tetragonal In (space group I4/mmm) and O₂ molecules.", "Holding 4f in the core leaves false steps in formation energy. Beyond La's own error against measurement, our sesquioxides in plain r²SCAN are bound too weakly by 0.4 eV for each Pr, 0.2 for Nd and 0.1 for Sm, Gd or Lu, and too strongly by 0.1 for Tb to Er and 0.25 for Tm. The steps are smaller in halides and alloys. The energy above competing phases mostly cancels these steps. A frozen 4f shell overstates the lanthanides' contraction. In our r²SCAN tests against measured cells, insulators' volumes were typically 2% too large with Pr or Nd and 1 to 2% too small with Dy to Tm, against 0.5% too large with Y, La or Lu. Tb's filled 4f level can really lie above the anions' bands, and narrow the gap greatly. Tb₂O₃'s measured optical gap is 3.8 eV (quoted by Gillen et al., arXiv:1208.0503), while in our test HSE06 gave 5.1 with that shell frozen.", "Magnetism: no moments survive from a start with parallel spins. Tb's 4f moment is left out, since its 4f electrons are held in the core.", "Band gap (r²SCAN): 2.60 eV, indirect, from a point near k = (0.4, 0, 0) to Γ. The least direct gap is 2.79 eV, at Γ. Here k is in the reciprocal axes of the conventional cell."]}, "run_times": {"this_calculation": ["The learned potential PET-OMat, first guess at the structure, which DFT may not use (30 atoms): 9 s on 4 vCPUs (AMD EPYC).", "VASP, r²SCAN single point, 2 runs (30 atoms): 15 min (18 k-points, spin-polarised, light settings) and 18 min (75 k-points) on 4 vCPUs (AMD EPYC).", "The learned potential PET-OMat, finite-difference Hessian to precondition DFT's relaxation (30 atoms): 10 s on 4 vCPUs (AMD EPYC).", "VASP, r²SCAN relaxation (30 atoms, 18 k-points, 3 steps): 9.2 min on 16 vCPUs (AMD EPYC).", "VASP, r²SCAN single point with band energies (30 atoms, 32 k-points, bands at 53 k-points): 20 min on 16 vCPUs (Intel Xeon).", "Together these used 10 vCPU-hours."]}}